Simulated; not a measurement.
{"formula": "La3MnGaSe7", "space_group": "P6_3", "property": "altermagnetism and spin splitting", "method": {"name": "r²SCAN+rVV10", "program": "dft", "known_error": "Its classing of a given order agreed with a second analysis for all 137 antiferromagnets in our tests, and r²SCAN overstated the largest splitting by 40% in the one metal that we set against photoemission (Yang et al., arXiv:2405.12575)."}, "notes": ["These values belong to the calculated collinear order, which may well not be the real one, and another order would have others.", "A mean splitting is over a k-mesh with points where symmetry allows no splitting, which in our tests made it typically 5% too low, and can hide most of a small one.", "The remaining notes are on the crystal's structure and ground state.", "Without a U, the gap in r²SCAN+rVV10 of a compound with moments on an open d shell can be several times too narrow.", "r²SCAN+rVV10 can choose the wrong magnetic order, or give one to a crystal that really has none."], "caution": "Some of these results are doubtful; see the notes after them.", "structure": {"cell": {"a": 10.582, "c": 6.333}, "sites": [["La", "6c", 0.1472, 0.3749, 0], ["Mn", "2a", 0, 0, 0.2834], ["Ga", "2b", "1/3", "2/3", 0.4138], ["Se", "2b", "1/3", "2/3", 0.7867], ["Se", "6c", 0.0923, 0.5734, 0.2699], ["Se", "6c", 0.0955, 0.2395, 0.5421]], "relaxed_in": "r²SCAN+rVV10", "starting_structure": "a measured one from the Crystallography Open Database"}, "values": {"is_altermagnet": true, "largest_spin_moment_within_a_sphere_μB": 4.32, "wave_type": "g", "mean_splitting_in_the_top_1_eV_of_filled_states_eV": 0.025, "mean_splitting_in_the_bottom_1_eV_of_empty_states_eV": 0.007, "largest_splitting_in_those_filled_states_eV": 0.094, "is_clearly_below_other_sorts_of_order": false, "best_other_order_less_best_altermagnet_meV_per_magnetic_atom": 0.1}, "ground_state": {"method": "r²SCAN+rVV10", "program": "dft", "energy_above_hull_meV_per_atom": 0, "magnetic_order": "antiferromagnetic"}, "notes_on_the_results": {"notes": ["In the calculated order, spins are opposed in all of the Mn–Mn pairs at 3.17 Å. The real crystal's pattern can be another.", "It is an altermagnet, of g-wave type. No translation or inversion takes one spin's atoms to the other's, but a sixfold screw rotation does. So the two spins' bands are split, with a sign that changes across four surfaces through Γ. Of the orders that were searched, the best that isn't an altermagnet lies within 0.5 meV per Mn of it, which is too close to rank. That compares the best order of each sort on the structure and k-points of the search's rougher runs, and so leaves out what each gains by relaxing. The two oppose about the same shares of the near pairs of spins, so a list of orders by those shares may show them as one. An order that alternates from cell to cell is no altermagnet. For each of the 3 distinct ways to double the cell, the one that is most like this order was also run, with no atom moved from this order's own relaxed structure. The lowest of those, which alternates across the (100) planes, lies within 0.5 meV per Mn of it, which is too close to rank. The energy that is given for the best other order counts the lowest of the doubled cells too.", "The splittings leave out spin–orbit coupling, and are between each band and the same band of the other spin at its k-point. The largest splitting found in the top 1 eV of the filled states is 0.094 eV, between −0.18 and −0.08 eV from the valence top, at a point near k = (0.25, 0.25, 0.29). Bands are paired in order of energy, which understates a splitting where they cross. Here k is in the reciprocal axes of the conventional cell."]}, "run_times": {"this_property": ["r²SCAN+rVV10 single point, 3 runs (48 atoms, 48 k-points, spin-polarised): 64 s to 2.3 min each on 16 vCPUs (AMD EPYC), summing to 5.2 min."]}}